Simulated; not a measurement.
{"material": "amorphous Si₅₂B₄₂C₆ at 2.485 g/cm³", "nominal_atomic_percent": {"B": 42.0, "C": 6.0, "Si": 52.0}, "how_its_cells_were_made": "Learned potentials (NEPs) cooled 6 melts of about 100 atoms (starting temperature 2500 to 2800 K) at 5.4 to 6.1 K/ps, at the stated density. Of several coolings of each, the amorphous one of lowest energy was annealed by the learned potential PET-MAD. The amorphous ones were 5 from NEP89 and 1 from the NEP fitted to PBEsol. VASP, in r²SCAN+rVV10 without spin, then relaxed each glass's atoms at 0 K. Springs hindered gas molecules from forming while it was hot. The density is an input. So fast a quench leaves far more dangling bonds than a real film has, and the composition may really crystallise or unmix.", "cell": "Number 1 of 6. One cell's values scatter about the glass's.", "atoms_in_the_cell": {"B": 42, "C": 6, "Si": 52}, "structure": {"method": "A learned potential's quench, last relaxed in r²SCAN+rVV10 by our DFT code.", "cubic_cell_side_angstrom": 10.99, "positions_angstrom": {"B": [[9.42, 0.49, 1.58], [8.3, 3.13, 1.57], [4.31, 1.34, 8.21], [0.37, 9.03, 10.96], [7.97, 8.51, 1.04], [1.22, 7.83, 0.88], [3.93, 10.61, 8.03], [10.95, 8.66, 1.74], [0.01, 3.79, 3.66], [0.0, 6.91, 1.89], [7.19, 2.06, 2.56], [9.68, 2.1, 1.17], [5.97, 7.32, 4.31], [4.19, 4.02, 5.74], [8.63, 5.95, 10.74], [2.95, 9.57, 8.97], [5.33, 10.28, 4.7], [7.91, 0.44, 2.58], [8.71, 7.24, 9.42], [0.08, 0.68, 2.25], [2.76, 4.85, 6.38], [3.9, 6.88, 2.33], [1.81, 3.87, 7.43], [1.65, 0.98, 4.58], [2.98, 7.83, 3.71], [0.69, 6.2, 0.41], [4.4, 5.57, 6.67], [6.2, 8.73, 5.22], [5.68, 8.91, 3.59], [7.89, 1.43, 4.07], [2.03, 6.19, 5.69], [8.32, 8.85, 10.25], [9.69, 3.18, 4.65], [9.4, 7.97, 2.25], [8.05, 1.45, 1.13], [7.52, 7.36, 10.72], [10.31, 2.62, 9.29], [3.01, 5.65, 3.13], [2.58, 3.19, 5.97], [2.31, 4.17, 2.65], [9.98, 5.79, 0.92], [0.83, 7.49, 10.22]], "C": [[2.32, 6.5, 4.26], [0.34, 0.48, 3.75], [1.94, 2.49, 4.73], [2.37, 9.24, 3.42], [4.63, 7.67, 3.54], [1.5, 3.34, 3.68]], "Si": [[4.88, 9.2, 9.67], [7.18, 3.7, 7.45], [0.38, 1.06, 8.62], [0.31, 2.67, 0.04], [5.26, 2.47, 6.7], [7.02, 10.18, 9.33], [4.29, 9.62, 6.33], [1.58, 0.92, 0.92], [3.59, 4.29, 10.26], [6.59, 5.57, 3.45], [7.0, 1.24, 10.42], [4.7, 9.9, 0.9], [4.47, 7.34, 5.67], [8.31, 2.65, 9.18], [2.07, 10.89, 6.42], [0.78, 5.77, 3.43], [5.61, 4.03, 0.58], [9.59, 8.28, 4.34], [9.9, 1.15, 4.76], [0.78, 7.23, 6.8], [2.44, 1.88, 7.77], [9.7, 6.42, 5.97], [4.5, 4.25, 3.75], [8.04, 3.64, 3.59], [2.92, 8.55, 1.66], [1.47, 10.49, 10.07], [4.74, 1.93, 10.08], [8.04, 6.55, 1.64], [2.15, 7.62, 8.73], [0.23, 9.45, 6.99], [3.87, 1.08, 1.1], [9.89, 0.32, 6.91], [6.43, 0.89, 5.42], [7.66, 10.94, 7.22], [6.76, 9.74, 2.14], [8.03, 7.12, 7.49], [10.89, 4.12, 8.1], [7.96, 8.98, 6.05], [3.33, 10.6, 4.24], [6.1, 5.78, 7.86], [5.72, 7.02, 9.89], [7.77, 4.15, 10.83], [10.13, 3.99, 1.85], [9.57, 9.74, 0.69], [3.09, 5.45, 8.31], [10.44, 5.99, 9.66], [9.25, 4.16, 6.32], [10.28, 8.63, 9.26], [1.75, 4.42, 0.69], [0.53, 9.56, 3.48], [5.22, 2.54, 2.34], [4.58, 6.08, 0.63]]}}, "density": {"method": "It's an input.", "g_per_cm3": 2.49}, "pressure": {"method": "The static pressure at that density, in r²SCAN+rVV10 by our DFT code.", "known_error": "It was within 1.5 GPa of VASP's in 19 films. It depends on the quench, and isn't a prediction of a deposited film's stress.", "gpa": 0.0}, "thermal_conductivity": {"method": "Calculated by the harmonic theory of Allen and Feldman, in r²SCAN+rVV10 without spin, by our plane-wave PAW DFT code. That relaxed the cell's atoms again at its volume, to 0.003 eV/Å, and found its force constants by perturbation theory, at 500 eV and the k-point (¼, ¼, ¼). They were interpolated to 4×4×4 wavevectors. The long-ranged forces of the Born charges are left out in this cell, where the filled and empty levels at that k-point, which may be a defect's, lie within 0.5 eV, and the levels there are smeared by 0.05 eV. A mode's diffusivity sums its couplings to the others by the heat flux, and we gave that sum's delta function a Gaussian's standard deviation of 1.4 meV, which is four spacings of the lower half of the modes. The modes have Bose–Einstein statistics, and the structure is frozen at every temperature. Anharmonicity, the long free paths of sound waves, any electrons' heat and a film's interfaces are left out.", "known_error": "It failed its check, and can read far too low. For 17 films of silicon nitride, silicon and carbon at room temperature, it gave a median 0.7 of the measured value, and 0.4 to 1.0 for eight in ten. It told them apart no better than one constant does. Hydrogenated silicon came out at a third of the measured value, and a bulk diamond-like carbon at under a tenth. Three carbon films read 0.8 to 1.5 at room temperature, and 0.4 to 0.9 at 100 K.", "cautions": ["Some of these results are doubtful; see the notes after them."], "at_300_k_w_per_m_k": 0.789, "along_x_y_and_z_at_300_k_w_per_m_k": [0.81, 0.847, 0.711], "by_temperature_w_per_m_k": {"100 K": 0.406, "150 K": 0.574, "200 K": 0.679, "250 K": 0.746, "300 K": 0.789, "400 K": 0.84, "500 K": 0.866, "600 K": 0.881}, "notes_on_the_results": {"cautions": ["In this cell, halving or doubling the Gaussian changes the value at 100 K by 17%."]}}, "run_times": ["r²SCAN+rVV10 relaxation, perturbation theory and Allen–Feldman sums in our DFT code (100 atoms): 423 s on 16 vCPUs (AMD EPYC)."]}